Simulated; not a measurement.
{"formula": "AlBS3", "space_group": "Cmc2_1", "property": "orbital make-up of the electronic states", "method": {"name": "r²SCAN+rVV10, with Löwdin's projections of the states", "program": "our DFT code", "known_error": "In our tests on 61 crystals, our DFT code and VASP agreed within 0.05 eV on a centre and 1 point on a share nine times in ten, but another choice of orbitals often changes a share by 10 to 60% of itself, and typically moves a centre by 0.1 eV, or by 0.3 for an early metal's d and 0.7 for a metal's p."}, "notes": ["Our DFT code projects the states on free atoms' orbitals, made orthogonal by Löwdin's method, and our own script averages over energy, so counts and shares are approximate.", "A shell's centre is the mean energy of the middle 80% of its filled states, over all its element's atoms, and its marks are the means around their 10% and 90% points. Its count includes its share of the bonds, so a formally empty shell has one too.", "Energies are from the valence-band top, and states are counted down to −17 eV. A shell may have gaps between its marks, so its centre is a mean and needn't be a level. Weight in a distant band can pull a mark far out, and the centre too.", "The shares of the highest filled and the lowest empty state are means over any states that are degenerate with them. Those within 0.3 eV can differ, since a flatter band nearby can outweigh that state.", "The remaining notes are on the crystal's structure and ground state.", "The gap in r²SCAN+rVV10 is typically 20 to 30% too narrow, by our tests."], "caution": "Some of these results are doubtful; see the notes after them.", "structure": {"cell": {"a": 3.3, "b": 18.433, "c": 5.489}, "sites": [["Al", "4a", 0, 0.1697, 0], ["B", "4a", 0, 0.3781, 0.0597], ["S", "4a", 0, 0.0739, 0.6961], ["S", "4a", 0, 0.2833, 0.2223], ["S", "4a", 0, 0.388, 0.7194]], "relaxed_in": "r²SCAN+rVV10", "starting_structure": "a calculated one from the Alexandria database"}, "values": {"filled_shells": {"Al 3p": {"electrons_per_atom": 1.7, "centre_eV": null, "lower_mark_eV": null, "upper_mark_eV": -1.6}, "B 2p": {"electrons_per_atom": 2.3, "centre_eV": null, "lower_mark_eV": null, "upper_mark_eV": -2.2}, "S 3p": {"electrons_per_atom": 4.5, "centre_eV": -3.01, "lower_mark_eV": -6.6, "upper_mark_eV": -0.8}}, "shares_within_0.3_eV_of_the_valence_band_top_percent": {"S 3p": 94, "Al 3p": 3, "B 2p": 1, "the rest": 2}, "shares_within_0.3_eV_of_the_conduction_band_bottom_percent": {"B 2p": 25, "S 3p": 17, "Al 3p": 2, "the rest": 55}, "shares_of_the_highest_filled_state_percent": {"S 3p": 89, "Al 3p": 8, "B 2p": 2, "the rest": 1}, "shares_of_the_lowest_empty_state_percent": {"B 2p": 19, "S 3p": 19, "the rest": 62}}, "ground_state": {"method": "r²SCAN+rVV10", "program": "our DFT code", "energy_above_hull_meV_per_atom": 38, "magnetic_order": "none"}, "notes_on_the_results": {"notes": ["Part of Al 3p lies far down, among the s bands, which pull its lower mark down to −14.4 eV, and can pull its centre too, which comes out at −7.10 eV, so neither is given as a value.", "Part of B 2p lies far down, among the s bands, which pull its lower mark down to −13.2 eV, and can pull its centre too, which comes out at −6.45 eV, so neither is given as a value.", "The rest of the states lies in shells that aren't named, such as most elements' outer s, or in no orbital, as between the atoms. At the conduction-band bottom it is so large that the named shells are a poor description."]}, "run_times": {"this_property": ["Our DFT code, r²SCAN+rVV10 single point with density of states (10 atoms, 320 k-points, 2,890-point k-mesh for the density of states): 32 s on 16 vCPUs (AMD EPYC)."]}}